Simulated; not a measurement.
{"title": "Hf dissolved in hexagonal VN", "series": ["Guests in hexagonal VN, on the V site", "Hf in conducting nitrides, on a metal's site"], "method": "Plane-wave PAW DFT in our DFT code, in a neutral periodic cell of the ideal crystal, of fixed size, at 0 K, with no zero-point energy or spin–orbit coupling. The learned potential PET-OMat-S 1.0 proposed starting structures, and gives none of the values. r²SCAN relaxed them with quicker settings: a 2×2×2 k-mesh, a smearing of 0.2 eV, coarser grids, larger cores for a host's late metals, and plane waves that fade out around 390 eV. r²SCAN's energies are single points at those structures, on a 6×6×6 mesh (interpolated from a coarser one) with that cutoff at 510 eV and a search for lower electronic and magnetic states, and are extrapolated from a smearing of 0.1 eV to none. PBEsol, RPBE and optB86b-vdW gave single points on the coarse mesh, with spin only where r²SCAN has moments and with those structures stretched to each one's own lattice, and take r²SCAN's correction for the mesh.", "definitions": "A solution energy is that of putting one guest atom in the crystal, and is positive where that costs energy. The guest comes from hexagonal close-packed Hf. A removed host atom goes to a reservoir at either of two limits. Each is where the host meets that pure element (body-centred cubic V; N₂ gas) or, if that comes first, where the other element's vacancies cost nothing. Each method has its own limits, which are named as in r²SCAN. These are outer bounds, which ignore antisites, the host's other compounds and any that the guest would form. A relaxation volume is by how much the defect would swell the crystal at a fixed shape (which the bulk modulus also assumes), from the cell's pressure. The strain energy is roughly what that swelling would take off the solution energy, and hasn't been taken off. A route's highest saddle includes the making of any vacancy, and so is its activation energy in equilibrium, along its easiest direction. Routes and sites that aren't listed aren't compared, and may be lower.", "known_errors": "These solution energies haven't been checked against measurements. In compounds, activation energies were on average 51% off the measured ones, and 9 of 10 were too high. That misses our mark for the values. In tests, a final mesh 1.6 times as dense moved 9 solution energies by 0.03 eV on average (0.9% of their size, and 0.06 eV at most). Cells of twice the size moved 15 solution energies by 0.05 eV on average (1.4% of their size, and 0.19 eV at most). VASP in our DFT code's place moved 9 solution energies by 0.01 eV on average (0.3% of their size, and 0.03 eV at most).", "doubts": ["Some of these results are doubtful; see the notes after them."], "host": {"name": "hexagonal VN", "structure": "WC type", "space_group": "P-6m2 (187)", "r²SCAN lattice constants, Å": [2.728, 2.728, 2.633], "r²SCAN bulk modulus, GPa": 359, "supercell": "128 sites, at least 10.53 Å from their images", "formation energy, eV per atom": {"r²SCAN": -1.35, "PBEsol": -1.38, "RPBE": -0.97, "optB86b-vdW": -1.37}, "r²SCAN mean Bader charges, e": {"V": 1.49, "N": -1.49}, "r²SCAN chemical potentials, in eV from the pure elements'": {"V-rich": {"V": 0.0, "N": -2.71}, "N-rich": {"V": -2.71, "N": 0.0}}}, "sites": {"on the V site": {"solution energy, eV": {"against pure V": {"r²SCAN": 0.97, "PBEsol": 1.08, "RPBE": 0.93, "optB86b-vdW": 0.94}, "V-rich": {"r²SCAN": 0.97, "PBEsol": 1.08, "RPBE": 0.93, "optB86b-vdW": 0.94}, "N-rich": {"r²SCAN": -1.74, "PBEsol": -1.67, "RPBE": -1.02, "optB86b-vdW": -1.79}}, "agreement": "r²SCAN, PBEsol, RPBE and optB86b-vdW put its value against pure V from 0.93 to 1.08 eV, a spread of 15% of r²SCAN's value.", "in r²SCAN": {"guest's nearest atoms' distances, Å": {"N": [2.13, 2.14, 2.14, 2.14, 2.14, 2.14], "V": [2.68, 2.68, 2.77, 2.77, 2.77, 2.77, 2.77, 2.77]}, "guest's Bader charge, e": 1.96, "guest's Bader volume, Å³": 9.7, "guest's moment, μB": 0.0, "relaxation volume, Å³": 7.5, "those distances in the perfect crystal, Å": {"N": [2.05, 2.05, 2.05, 2.05, 2.05, 2.05], "V": [2.63, 2.63]}, "guest's distance from the site, Å": 0.0, "largest move of a host atom, Å": 0.08, "strain energy of the fixed cell, eV": 0.06, "atoms around the guest (x y z from it, Å)": "N 1.41 -0.82 1.38; N 1.41 -0.82 -1.38; N -1.41 -0.82 1.38; N -1.41 -0.82 -1.38; N 0.00 1.63 -1.38; N 0.00 1.63 1.38; V 0.00 0.00 -2.68; V 0.00 0.00 2.68; V -1.38 -2.40 0.00; V 2.77 0.00 0.00; V 1.38 -2.40 0.00; V 1.39 2.40 0.00; V -1.39 2.40 0.00; V -2.77 0.00 0.00; N 0.00 -3.16 1.32; N -2.73 1.58 1.32; N 2.73 1.58 -1.32; N 0.00 -3.16 -1.32; N -2.73 1.58 -1.32; N 2.73 1.58 1.32"}}}, "compared": {"V-rich": {"each route's highest saddle over the guest on its lowest site, eV": {"by V vacancies": {"r²SCAN": 6.45, "PBEsol": 6.87, "RPBE": 5.89, "optB86b-vdW": 6.67}}}, "N-rich": {"each route's highest saddle over the guest on its lowest site, eV": {"by V vacancies": {"r²SCAN": 3.74, "PBEsol": 4.11, "RPBE": 3.94, "optB86b-vdW": 3.94}}}}, "notes_on_the_results": {"doubts": ["The route by V vacancies has doubts, which its own record lists."]}, "run_times": ["r²SCAN relaxation of the perfect supercell, in our DFT code (128 atoms): 50 s on 16 vCPUs (AMD EPYC).", "r²SCAN single points at the full cutoff, on the fine mesh with a search for lower electronic states, and on the coarse mesh, in our DFT code (128 atoms): 379 s on 32 vCPUs (AMD EPYC).", "single points in PBEsol, RPBE, optB86b-vdW, in our DFT code (128 atoms): 97 s on 8 vCPUs (AMD EPYC).", "relaxations of a reference crystal or molecule in each functional, in our DFT code, 8 runs (1 to 2 atoms): 8 to 26 s each on 8 vCPUs (AMD EPYC).", "a search for single sites' forms with the learned potential PET-OMat-S 1.0, which only proposes structures (128 atoms): 56 s on 4 vCPUs (AMD EPYC).", "r²SCAN relaxations of one site, in our DFT code (128 atoms): 94 s on 8 vCPUs (AMD EPYC 9755).", "r²SCAN single points at the full cutoff, on the fine mesh with a search for lower electronic states, and on the coarse mesh, in our DFT code (128 atoms): 35 s on one H100.", "single points in PBEsol, RPBE, optB86b-vdW, in our DFT code (128 atoms): 12 s on one H100."]}